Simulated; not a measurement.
{"material": "HfSn on GaP(001)", "family": "metallic compounds on III–V and II–VI semiconductors", "design": {"semiconductor": "GaP", "face": "(001)", "contact": "HfSn"}, "name": "HfSn on GaP(001)", "semiconductor": "GaP", "semiconductor_face": "(001)", "contact": "HfSn", "contact_structure": "relaxed from COD 2310242", "contact_space_group": "P2_13", "spin": "none, so any magnetic order is left out", "terminating_element": null, "segregated_element": null, "method": "Periodic cells of alternating semiconductor and contact, each with two interfaces and its own orientation of the contact, which takes the strain. The learned potential PET-MAD chose each cell's endings and arrangement. Our DFT code then relaxed all but the semiconductor's middle in r²SCAN (PAW, 480 eV). A barrier joins r²SCAN's Fermi level to the bulk's HSE06 band edges through the electrostatic potential in that middle, with spin–orbit coupling in the valence edge. It and the interface energy are means of the cell's two interfaces. The interface energy is against the bulk semiconductor and the strained contact, whose strain energy is the learned potential's, at the chemical potentials given, which are in the middle of any range that is left free, and against the pure element for any added atoms. That with no reservoir has each cell at the potentials that favour it least, of those that the two crystals allow. A relaxation has settled once its forces are under 0.12 eV/Å and the next step promises under 0.03 eV, or once they are under 0.35 eV/Å and two steps have gained under 0.03 eV.", "check_against_measurements": {"summary": "This method failed its comparison with measurements on such contacts. Against 47 published barriers of cleanly laid contacts on III–V crystals, nearly all pure metals and two on an antimony-covered face, it was 0.30 eV off (root mean square), and 0.19 eV too low on average. The difference between two contacts on one crystal was 0.22 eV off, which is worse than the 0.17 eV of predicting none, though the difference between two semiconductors under one metal did beat that. These compounds, the ordered alloys and interface energies are unchecked. So these values are this method's, and aren't known to be a real contact's.", "properties": {}}, "notes": ["every interface is clean and at 0 K; the search lets the outer 3 to 4 Å of each crystal mix, which for a reactive metal can take up most or all of the contact, as that may be only 11 Å thick", "the search is short and can miss the lowest arrangement, and the barriers have no image lowering or band bending", "the k-mesh is shifted to leave out the zone's centre, so states at a band's very edge aren't sampled; a negative barrier means that the Fermi level lies in the band, and its size is rough", "VASP supplied the band edges' small steps from the k-mesh to the true extrema, and the spin–orbit shift"], "caution": "Some of these results are doubtful; see the notes after them.", "electron_barrier_eV": 0.95, "hole_barrier_eV": 1.28, "hse06_band_gap_eV": 2.23, "interface_energy_J_per_m2": 0.43, "interface_energy_with_no_reservoir_J_per_m2": 0.91, "values_are": "means over the cells", "cells_without_a_result": 0, "barrier_standard_error_eV": 0.14, "barrier_standard_error_is": "from the difference between a cell's two interfaces", "chemical_potentials_against_the_elements_eV": {"Ga": -0.53, "P": -0.53, "Hf": -0.36, "Sn": -0.36}, "cells": [{"contact_face": "(110)", "contact_strains_percent": [2.4, -3.4], "area_angstrom2": 89.1, "formula": "Ga48Hf35P54Sn28", "electron_barrier_eV": 1.06, "hole_barrier_eV": 1.18, "interface_energy_J_per_m2": 0.4, "rough_electron_barriers_at_the_semiconductors_upper_and_lower_faces_from_the_field_in_its_middle_eV": [1.13, 0.98], "k_mesh": [6, 2, 1], "largest_force_eV_per_angstrom": 0.101, "relaxation_settled": true, "thickest_mixed_layer_angstrom": 1.9, "contact_atoms": 63, "contact_atoms_over_3.6_angstrom_from_the_semiconductors": 36, "structure_from_the_learned_potential": {"lattice_angstrom": [[-3.854, 3.854, 0.0], [-11.561, -11.561, 0.0], [-2.887, -3.347, 38.349]], "species": ["Sn", "Sn", "Sn", "Sn", "Sn", "Hf", "Sn", "Hf", "Hf", "Hf", "Hf", "Hf", "Sn", "Sn", "Hf", "Hf", "P", "P", "P", "P", "P", "P", "Ga", "Hf", "Ga", "Ga", "Ga", "Ga", "Ga", "P", "P", "P", "P", "P", "P", "Ga", "Ga", "Ga", "Ga", "Ga", "Ga", "P", "P", "P", "P", "P", "P", "Ga", "Ga", "Ga", "Ga", "Ga", "Ga", "P", "P", "P", "P", "P", "P", "Ga", "Ga", "Ga", "Ga", "Ga", "Ga", "P", "P", "P", "P", "P", "P", "Ga", "Ga", "Ga", "Ga", "Ga", "Ga", "P", "P", "P", "P", "P", "P", "Ga", "Ga", "Ga", "Ga", "Ga", "Ga", "P", "P", "P", "P", "P", "P", "Ga", "Ga", "Ga", "Ga", "Ga", "Ga", "P", "P", "P", "P", "P", "P", "Ga", "Ga", "Ga", "Ga", "Ga", "Hf", "Ga", "Hf", "P", "P", "P", "P", "P", "P", "Hf", "Hf", "Sn", "Hf", "Hf", "Sn", "Hf", "Hf", "Hf", "Sn", "Hf", "Sn", "Sn", "Sn", "Sn", "Sn", "Sn", "Sn", "Hf", "Hf", "Hf", "Hf", "Hf", "Hf", "Hf", "Hf", "Sn", "Sn", "Sn", "Sn", "Sn", "Sn", "Sn", "Sn", "Hf", "Hf", "Hf", "Hf", "Hf", "Hf", "Hf", "Hf", "Sn", "Sn"], "cartesian_positions_angstrom": [[-2.416, -0.948, -14.832], [-8.299, -6.819, -14.678], [-5.87, -0.241, -14.354], [-11.948, -6.186, -14.124], [-14.759, -7.933, -13.66], [-4.614, -2.955, -13.654], [-9.154, -2.071, -13.404], [-10.576, -8.867, -13.194], [-1.661, 1.29, -12.342], [-5.12, 1.849, -12.288], [-11.205, -3.844, -12.058], [-7.573, -4.207, -12.072], [-9.806, -6.283, -12.12], [-3.732, -0.655, -12.077], [-6.586, -1.002, -11.581], [-12.936, -7.211, -11.336], [-5.179, -3.644, -11.349], [-11.388, -9.326, -10.623], [-3.313, 2.53, -10.559], [-7.683, -5.946, -10.172], [-7.867, -2.506, -10.118], [-11.498, -5.529, -10.076], [-3.184, -2.473, -9.914], [-4.053, 0.255, -9.332], [-5.737, -2.078, -8.944], [-13.21, -9.564, -8.928], [-9.644, -9.511, -8.81], [-9.569, -5.787, -8.741], [-9.684, -2.048, -8.76], [-1.963, -0.062, -7.736], [-5.791, 0.018, -7.54], [-13.479, -7.66, -7.522], [-5.752, -3.911, -7.498], [-9.675, -7.689, -7.401], [-9.627, -3.905, -7.366], [-11.605, -7.689, -6.086], [-7.712, -7.722, -6.082], [-7.669, -3.855, -6.103], [-3.862, -3.858, -6.125], [-3.832, 0.012, -6.146], [-11.603, -11.567, -6.182], [-11.561, -5.781, -4.769], [-7.708, -5.781, -4.769], [-7.708, -1.927, -4.769], [-3.854, -1.927, -4.769], [-3.854, 1.927, -4.769], [-11.561, -9.634, -4.769], [-9.634, -9.634, -3.406], [-9.634, -5.781, -3.406], [-5.781, -5.781, -3.406], [-5.781, -1.927, -3.406], [-1.927, -1.927, -3.406], [-13.488, -9.634, -3.406], [-9.634, -7.708, -2.044], [-9.634, -3.854, -2.044], [-5.781, -3.854, -2.044], [-5.781, 0.0, -2.044], [-1.927, 0.0, -2.044], [-13.488, -7.708, -2.044], [-11.561, -7.708, -0.681], [-7.708, -7.708, -0.681], [-7.708, -3.854, -0.681], [-3.854, -3.854, -0.681], [-3.854, 0.0, -0.681], [-11.561, -11.561, -0.681], [-11.561, -5.781, 0.681], [-7.708, -5.781, 0.681], [-7.708, -1.927, 0.681], [-3.854, -1.927, 0.681], [-3.854, 1.927, 0.681], [-11.561, -9.634, 0.681], [-9.634, -9.634, 2.044], [-9.634, -5.781, 2.044], [-5.781, -5.781, 2.044], [-5.781, -1.927, 2.044], [-1.927, -1.927, 2.044], [-13.488, -9.634, 2.044], [-9.634, -7.708, 3.406], [-9.634, -3.854, 3.406], [-5.781, -3.854, 3.406], [-5.781, 0.0, 3.406], [-1.927, 0.0, 3.406], [-13.488, -7.708, 3.406], [-11.561, -7.708, 4.769], [-7.708, -7.708, 4.769], [-7.708, -3.854, 4.769], [-3.854, -3.854, 4.769], [-3.854, 0.0, 4.769], [-11.561, -11.561, 4.769], [-11.569, -5.748, 6.168], [-7.71, -5.79, 6.172], [-7.774, -1.918, 6.133], [-3.846, -1.946, 6.093], [-3.808, 1.914, 6.12], [-11.534, -9.631, 6.136], [-5.8, -1.933, 7.386], [-5.759, 1.843, 7.423], [-1.88, 1.893, 7.496], [-9.641, -5.697, 7.52], [-9.639, -9.623, 7.537], [-5.808, -5.697, 7.593], [-1.882, -0.112, 8.749], [-5.746, -0.087, 8.806], [-13.475, -7.729, 8.88], [-9.758, -7.629, 8.926], [-5.925, -3.709, 8.894], [-9.476, -3.825, 9.054], [-7.722, -7.214, 9.982], [-3.881, -3.894, 10.091], [-3.774, -0.208, 10.123], [-3.866, 3.556, 10.151], [-11.69, -7.882, 10.406], [-7.54, -2.768, 10.864], [-6.461, -5.213, 11.107], [-9.605, -5.269, 11.436], [-11.842, -9.999, 11.536], [-3.74, 1.604, 11.554], [-3.385, -2.052, 11.544], [-8.264, -7.327, 12.308], [-6.116, -1.195, 12.429], [-11.666, -6.609, 12.561], [-4.814, -3.687, 12.831], [-10.192, -8.978, 13.111], [-9.172, -2.76, 13.272], [-5.531, 1.221, 13.391], [-2.054, 1.018, 13.475], [-15.022, -8.088, 13.591], [-7.782, -5.17, 13.907], [-11.046, -4.644, 14.298], [-12.471, -7.4, 14.92], [-3.846, -1.069, 14.743], [-6.756, -1.841, 14.804], [-9.559, -7.01, 15.379], [-5.5, -4.306, 15.663], [-11.372, -9.946, 15.733], [-2.994, 1.921, 16.138], [-8.76, -3.803, 16.317], [-11.941, -5.464, 17.136], [-6.033, 0.378, 16.62], [-7.387, -6.423, 17.193], [-1.73, -0.625, 16.908], [-4.73, -2.087, 17.652], [-10.695, -7.979, 17.953], [-8.023, -1.454, 18.027], [-14.0, -7.352, 18.079], [-9.586, -4.744, 18.998], [-3.934, 1.157, 18.779], [-6.663, -4.036, 18.923], [-12.63, -9.943, 18.978], [-2.613, -1.286, 19.656], [-8.46, -7.316, 19.78], [-5.82, -0.905, 20.083], [-11.824, -6.671, 20.239], [-8.906, -2.553, 20.865], [-14.853, -8.332, 20.883], [-4.451, -3.508, 20.867], [-10.516, -9.324, 20.981], [-1.992, 0.814, 21.863], [-7.664, -5.086, 21.722], [-5.22, 1.315, 21.972], [-10.951, -4.518, 22.126], [-6.607, -1.803, 22.75], [-12.553, -7.666, 22.901], [-3.789, -1.258, 22.951], [-9.679, -7.177, 22.976]]}, "structure_relaxed_in_r2scan": {"lattice_angstrom": [[-3.854, 3.854, 0.0], [-11.561, -11.561, 0.0], [-2.902, -3.41, 38.361]], "species": ["Sn", "Sn", "Sn", "Sn", "Sn", "Hf", "Sn", "Hf", "Hf", "Hf", "Hf", "Hf", "Sn", "Sn", "Hf", "Hf", "P", "P", "P", "P", "P", "P", "Ga", "Hf", "Ga", "Ga", "Ga", "Ga", "Ga", "P", "P", "P", "P", "P", "P", "Ga", "Ga", "Ga", "Ga", "Ga", "Ga", "P", "P", "P", "P", "P", "P", "Ga", "Ga", "Ga", "Ga", "Ga", "Ga", "P", "P", "P", "P", "P", "P", "Ga", "Ga", "Ga", "Ga", "Ga", "Ga", "P", "P", "P", "P", "P", "P", "Ga", "Ga", "Ga", "Ga", "Ga", "Ga", "P", "P", "P", "P", "P", "P", "Ga", "Ga", "Ga", "Ga", "Ga", "Ga", "P", "P", "P", "P", "P", "P", "Ga", "Ga", "Ga", "Ga", "Ga", "Ga", "P", "P", "P", "P", "P", "P", "Ga", "Ga", "Ga", "Ga", "Ga", "Hf", "Ga", "Hf", "P", "P", "P", "P", "P", "P", "Hf", "Hf", "Sn", "Hf", "Hf", "Sn", "Hf", "Hf", "Hf", "Sn", "Hf", "Sn", "Sn", "Sn", "Sn", "Sn", "Sn", "Sn", "Hf", "Hf", "Hf", "Hf", "Hf", "Hf", "Hf", "Hf", "Sn", "Sn", "Sn", "Sn", "Sn", "Sn", "Sn", "Sn", "Hf", "Hf", "Hf", "Hf", "Hf", "Hf", "Hf", "Hf", "Sn", "Sn"], "cartesian_positions_angstrom": [[-2.444, -0.982, -14.835], [-8.256, -6.592, -14.591], [-5.879, -0.3, -14.35], [-11.965, -6.144, -14.078], [-14.778, -7.884, -13.617], [-4.599, -2.999, -13.644], [-9.106, -2.045, -13.354], [-10.594, -8.872, -13.124], [-1.728, 1.326, -12.39], [-5.109, 1.822, -12.302], [-11.201, -3.827, -12.033], [-7.568, -4.24, -12.126], [-9.87, -6.312, -12.039], [-3.715, -0.698, -12.094], [-6.538, -1.002, -11.532], [-12.971, -7.214, -11.274], [-5.162, -3.708, -11.283], [-11.351, -9.338, -10.606], [-3.317, 2.5, -10.532], [-7.737, -5.929, -10.174], [-7.997, -2.538, -10.256], [-11.53, -5.483, -10.045], [-3.088, -2.475, -9.882], [-4.038, 0.188, -9.351], [-5.704, -2.114, -9.051], [-13.193, -9.58, -8.944], [-9.673, -9.534, -8.781], [-9.603, -5.802, -8.745], [-9.712, -2.053, -8.788], [-1.956, -0.046, -7.709], [-5.754, 0.035, -7.54], [-13.473, -7.687, -7.522], [-5.771, -3.906, -7.536], [-9.674, -7.693, -7.392], [-9.63, -3.902, -7.383], [-11.61, -7.694, -6.088], [-7.713, -7.72, -6.087], [-7.672, -3.853, -6.116], [-3.853, -3.859, -6.156], [-3.815, 0.026, -6.152], [-11.6, -11.581, -6.196], [-11.561, -5.781, -4.769], [-7.708, -5.781, -4.769], [-7.708, -1.927, -4.769], [-3.854, -1.927, -4.769], [-3.854, 1.927, -4.769], [-11.561, -9.634, -4.769], [-9.634, -9.634, -3.406], [-9.634, -5.781, -3.406], [-5.781, -5.781, -3.406], [-5.781, -1.927, -3.406], [-1.927, -1.927, -3.406], [-13.488, -9.634, -3.406], [-9.634, -7.708, -2.044], [-9.634, -3.854, -2.044], [-5.781, -3.854, -2.044], [-5.781, 0.0, -2.044], [-1.927, 0.0, -2.044], [-13.488, -7.708, -2.044], [-11.561, -7.708, -0.681], [-7.708, -7.708, -0.681], [-7.708, -3.854, -0.681], [-3.854, -3.854, -0.681], [-3.854, 0.0, -0.681], [-11.561, -11.561, -0.681], [-11.561, -5.781, 0.681], [-7.708, -5.781, 0.681], [-7.708, -1.927, 0.681], [-3.854, -1.927, 0.681], [-3.854, 1.927, 0.681], [-11.561, -9.634, 0.681], [-9.634, -9.634, 2.044], [-9.634, -5.781, 2.044], [-5.781, -5.781, 2.044], [-5.781, -1.927, 2.044], [-1.927, -1.927, 2.044], [-13.488, -9.634, 2.044], [-9.634, -7.708, 3.406], [-9.634, -3.854, 3.406], [-5.781, -3.854, 3.406], [-5.781, 0.0, 3.406], [-1.927, 0.0, 3.406], [-13.488, -7.708, 3.406], [-11.561, -7.708, 4.769], [-7.708, -7.708, 4.769], [-7.708, -3.854, 4.769], [-3.854, -3.854, 4.769], [-3.854, 0.0, 4.769], [-11.561, -11.561, 4.769], [-11.57, -5.747, 6.164], [-7.711, -5.785, 6.165], [-7.761, -1.913, 6.122], [-3.835, -1.939, 6.092], [-3.814, 1.915, 6.12], [-11.528, -9.629, 6.136], [-5.791, -1.915, 7.387], [-5.758, 1.847, 7.444], [-1.88, 1.892, 7.491], [-9.646, -5.674, 7.53], [-9.633, -9.611, 7.553], [-5.796, -5.676, 7.575], [-1.878, -0.098, 8.762], [-5.74, -0.074, 8.822], [-13.467, -7.734, 8.875], [-9.734, -7.603, 8.934], [-5.889, -3.694, 8.872], [-9.459, -3.8, 9.058], [-7.691, -7.181, 9.993], [-3.881, -3.922, 10.107], [-3.768, -0.246, 10.141], [-3.849, 3.543, 10.16], [-11.679, -7.887, 10.4], [-7.524, -2.855, 10.919], [-6.357, -5.258, 11.156], [-9.584, -5.338, 11.443], [-11.856, -10.012, 11.537], [-3.747, 1.605, 11.571], [-3.347, -2.081, 11.539], [-8.181, -7.362, 12.312], [-6.064, -1.235, 12.389], [-11.679, -6.67, 12.534], [-4.781, -3.72, 12.866], [-10.145, -8.946, 13.06], [-9.117, -2.809, 13.314], [-5.51, 1.162, 13.429], [-2.052, 0.994, 13.477], [-14.983, -8.059, 13.536], [-7.755, -5.238, 13.923], [-10.982, -4.742, 14.306], [-12.483, -7.42, 14.909], [-3.838, -1.161, 14.714], [-6.711, -1.865, 14.81], [-9.534, -7.132, 15.386], [-5.468, -4.342, 15.689], [-11.409, -9.958, 15.7], [-3.236, 1.85, 16.066], [-8.711, -3.816, 16.337], [-11.973, -5.488, 17.172], [-6.077, 0.383, 16.572], [-7.391, -6.446, 17.171], [-1.819, -0.589, 16.928], [-4.732, -2.076, 17.682], [-10.747, -8.032, 17.944], [-7.963, -1.474, 18.059], [-14.06, -7.425, 18.055], [-9.628, -4.69, 19.021], [-4.018, 1.158, 18.816], [-6.656, -4.11, 18.91], [-12.687, -9.973, 19.012], [-2.659, -1.263, 19.721], [-8.548, -7.306, 19.768], [-5.843, -0.927, 20.142], [-11.856, -6.651, 20.218], [-8.888, -2.546, 20.91], [-14.869, -8.341, 20.919], [-4.477, -3.501, 20.894], [-10.565, -9.322, 20.983], [-1.966, 0.812, 21.922], [-7.685, -5.12, 21.693], [-5.21, 1.286, 22.01], [-11.024, -4.495, 22.111], [-6.605, -1.84, 22.845], [-12.608, -7.631, 22.912], [-3.787, -1.27, 22.999], [-9.732, -7.116, 22.972]]}}, {"contact_face": "(110)", "contact_strains_percent": [2.4, -3.4], "area_angstrom2": 89.1, "formula": "Ga48Hf36P54Sn28", "electron_barrier_eV": 0.77, "hole_barrier_eV": 1.46, "interface_energy_J_per_m2": 0.41, "rough_electron_barriers_at_the_semiconductors_upper_and_lower_faces_from_the_field_in_its_middle_eV": [0.89, 0.66], "depth_of_the_deepest_atom_whose_bonding_differs_from_the_bulks_angstrom": 4.1, "k_mesh": [6, 2, 1], "largest_force_eV_per_angstrom": 0.057, "relaxation_settled": true, "thickest_mixed_layer_angstrom": 1.8, "contact_atoms": 64, "contact_atoms_over_3.6_angstrom_from_the_semiconductors": 37, "structure_from_the_learned_potential": {"lattice_angstrom": [[3.854, 3.854, 0.0], [-11.561, 11.561, 0.0], [-0.146, -2.822, 38.435]], "species": ["Sn", "Sn", "Sn", "Sn", "Sn", "Sn", "Hf", "Hf", "Hf", "Hf", "Hf", "Hf", "Sn", "Sn", "Hf", "Hf", "P", "P", "P", "P", "P", "P", "Hf", "Hf", "Ga", "Ga", "Ga", "Ga", "Ga", "Ga", "P", "P", "P", "P", "P", "P", "Ga", "Ga", "Ga", "Ga", "Ga", "Ga", "P", "P", "P", "P", "P", "P", "Ga", "Ga", "Ga", "Ga", "Ga", "Ga", "P", "P", "P", "P", "P", "P", "Ga", "Ga", "Ga", "Ga", "Ga", "Ga", "P", "P", "P", "P", "P", "P", "Ga", "Ga", "Ga", "Ga", "Ga", "Ga", "P", "P", "P", "P", "P", "P", "Ga", "Ga", "Ga", "Ga", "Ga", "Ga", "P", "P", "P", "P", "P", "P", "Ga", "Ga", "Ga", "Ga", "Ga", "Ga", "P", "P", "P", "P", "P", "P", "Ga", "Ga", "Ga", "Ga", "Ga", "Ga", "Hf", "Hf", "P", "P", "P", "P", "P", "P", "Hf", "Hf", "Sn", "Sn", "Hf", "Hf", "Hf", "Hf", "Hf", "Hf", "Sn", "Sn", "Sn", "Sn", "Sn", "Sn", "Sn", "Sn", "Hf", "Hf", "Hf", "Hf", "Hf", "Hf", "Hf", "Hf", "Sn", "Sn", "Sn", "Sn", "Sn", "Sn", "Sn", "Sn", "Hf", "Hf", "Hf", "Hf", "Hf", "Hf", "Hf", "Hf", "Sn", "Sn"], "cartesian_positions_angstrom": [[-5.118, 6.77, -14.703], [0.938, 1.165, -14.611], [1.204, 4.456, -14.274], [-4.401, 10.298, -14.172], [-0.31, 7.515, -13.796], [-6.237, 13.222, -13.563], [-1.339, 3.057, -13.559], [-7.202, 9.023, -13.317], [-2.701, 6.136, -12.708], [3.373, 3.567, -12.465], [-8.577, 11.765, -12.314], [-2.06, 9.381, -12.069], [-4.791, 8.177, -12.021], [0.852, 2.189, -11.491], [-5.448, 11.228, -11.454], [0.534, 5.244, -11.448], [-1.778, 3.927, -11.254], [-7.724, 9.715, -10.775], [-1.221, 7.139, -10.837], [-7.642, 13.354, -10.502], [-3.604, 5.024, -10.586], [-3.801, 9.842, -10.044], [-3.368, 7.312, -9.556], [-0.182, 0.223, -9.458], [-5.674, 13.416, -9.076], [-9.671, 13.48, -8.949], [1.606, 5.795, -8.929], [-5.989, 9.675, -8.942], [-1.016, 5.566, -8.844], [-5.574, 5.861, -8.814], [-9.648, 11.486, -7.605], [-5.82, 7.8, -7.494], [-5.814, 11.586, -7.546], [1.97, 3.8, -7.446], [-1.896, 7.673, -7.464], [-1.91, 3.801, -7.513], [-7.762, 7.707, -6.116], [-7.703, 11.57, -6.134], [0.073, 7.722, -6.107], [-3.866, 7.725, -6.1], [0.031, -0.01, -6.08], [-0.03, 3.828, -6.118], [-7.708, 9.634, -4.769], [-7.708, 13.488, -4.769], [-3.854, 5.781, -4.769], [-3.854, 9.634, -4.769], [0.0, 1.927, -4.769], [0.0, 5.781, -4.769], [-5.781, 5.781, -3.406], [-5.781, 9.634, -3.406], [1.927, 5.781, -3.406], [-1.927, 5.781, -3.406], [-9.634, 9.634, -3.406], [1.927, 1.927, -3.406], [-5.781, 7.708, -2.044], [-5.781, 11.561, -2.044], [-1.927, 3.854, -2.044], [-1.927, 7.708, -2.044], [-9.634, 11.561, -2.044], [1.927, 3.854, -2.044], [0.0, 7.708, -0.681], [-3.854, 7.708, -0.681], [0.0, 0.0, -0.681], [0.0, 3.854, -0.681], [-3.854, 11.561, -0.681], [-7.708, 11.561, -0.681], [-3.854, 5.781, 0.681], [-3.854, 9.634, 0.681], [0.0, 1.927, 0.681], [0.0, 5.781, 0.681], [-7.708, 9.634, 0.681], [-7.708, 13.488, 0.681], [1.927, 5.781, 2.044], [-1.927, 5.781, 2.044], [-9.634, 9.634, 2.044], [1.927, 1.927, 2.044], [-5.781, 5.781, 2.044], [-5.781, 9.634, 2.044], [-1.927, 3.854, 3.406], [-1.927, 7.708, 3.406], [-9.634, 11.561, 3.406], [1.927, 3.854, 3.406], [-5.781, 7.708, 3.406], [-5.781, 11.561, 3.406], [0.0, 0.0, 4.769], [0.0, 3.854, 4.769], [-3.854, 11.561, 4.769], [-7.708, 11.561, 4.769], [0.0, 7.708, 4.769], [-3.854, 7.708, 4.769], [0.02, 1.923, 6.152], [0.051, 5.792, 6.135], [-7.753, 9.615, 6.143], [-7.677, 13.494, 6.107], [-3.861, 5.788, 6.167], [-3.889, 9.631, 6.144], [-5.824, 9.542, 7.463], [-1.974, 9.589, 7.482], [-1.872, 5.73, 7.456], [-9.572, 13.458, 7.452], [-9.669, 9.664, 7.524], [-1.891, 1.939, 7.544], [-5.975, 11.492, 8.795], [2.022, 3.795, 8.812], [-1.908, 7.648, 8.811], [-1.813, 3.906, 8.916], [-9.531, 11.611, 8.935], [-5.932, 7.655, 9.018], [-8.077, 8.224, 10.109], [0.061, 0.18, 10.156], [0.17, 3.946, 10.214], [-3.706, 6.969, 10.268], [-7.664, 11.73, 10.444], [-3.405, 4.348, 10.577], [-2.051, 9.214, 10.787], [-5.763, 8.709, 11.453], [-7.265, 13.809, 11.582], [-0.533, 2.039, 11.584], [1.093, 5.51, 11.756], [-3.87, 10.547, 12.09], [-7.205, 10.594, 12.639], [-1.87, 4.926, 12.593], [-5.271, 12.661, 12.834], [-0.476, 7.222, 12.98], [-3.383, 7.656, 13.082], [-9.146, 13.394, 13.335], [0.241, 3.858, 13.659], [-0.158, 0.556, 13.682], [-5.857, 6.437, 13.896], [-5.264, 9.72, 14.236], [-8.264, 11.076, 14.975], [-2.688, 5.331, 14.947], [-2.201, 2.35, 15.013], [-7.722, 8.227, 15.362], [-7.019, 13.776, 15.565], [-1.371, 7.968, 15.722], [0.991, 1.669, 16.136], [-4.616, 7.448, 16.307], [-6.251, 10.498, 17.086], [-0.537, 4.61, 16.824], [-3.354, 9.889, 17.18], [2.355, 4.122, 16.988], [-3.039, 3.378, 17.798], [-8.81, 9.263, 17.895], [-2.368, 6.663, 18.141], [-8.212, 12.535, 17.976], [-5.515, 8.201, 19.004], [0.265, 2.45, 18.869], [-4.95, 5.295, 19.09], [-10.783, 11.136, 18.928], [1.602, 5.076, 19.685], [-4.217, 10.917, 19.796], [-1.773, 4.446, 20.196], [-7.452, 10.428, 20.172], [-3.428, 7.554, 20.99], [-9.168, 13.308, 20.834], [-0.575, 6.942, 21.029], [-6.242, 12.967, 21.031], [-0.093, 0.439, 21.791], [-5.916, 6.298, 21.93], [0.502, 3.703, 21.968], [-5.335, 9.579, 22.112], [-2.759, 5.211, 22.883], [-8.338, 11.203, 22.873], [-2.085, 2.349, 22.856], [-7.934, 8.232, 23.041]]}, "structure_relaxed_in_r2scan": {"lattice_angstrom": [[3.854, 3.854, 0.0], [-11.561, 11.561, 0.0], [-0.197, -2.785, 38.479]], "species": ["Sn", "Sn", "Sn", "Sn", "Sn", "Sn", "Hf", "Hf", "Hf", "Hf", "Hf", "Hf", "Sn", "Sn", "Hf", "Hf", "P", "P", "P", "P", "P", "P", "Hf", "Hf", "Ga", "Ga", "Ga", "Ga", "Ga", "Ga", "P", "P", "P", "P", "P", "P", "Ga", "Ga", "Ga", "Ga", "Ga", "Ga", "P", "P", "P", "P", "P", "P", "Ga", "Ga", "Ga", "Ga", "Ga", "Ga", "P", "P", "P", "P", "P", "P", "Ga", "Ga", "Ga", "Ga", "Ga", "Ga", "P", "P", "P", "P", "P", "P", "Ga", "Ga", "Ga", "Ga", "Ga", "Ga", "P", "P", "P", "P", "P", "P", "Ga", "Ga", "Ga", "Ga", "Ga", "Ga", "P", "P", "P", "P", "P", "P", "Ga", "Ga", "Ga", "Ga", "Ga", "Ga", "P", "P", "P", "P", "P", "P", "Ga", "Ga", "Ga", "Ga", "Ga", "Ga", "Hf", "Hf", "P", "P", "P", "P", "P", "P", "Hf", "Hf", "Sn", "Sn", "Hf", "Hf", "Hf", "Hf", "Hf", "Hf", "Sn", "Sn", "Sn", "Sn", "Sn", "Sn", "Sn", "Sn", "Hf", "Hf", "Hf", "Hf", "Hf", "Hf", "Hf", "Hf", "Sn", "Sn", "Sn", "Sn", "Sn", "Sn", "Sn", "Sn", "Hf", "Hf", "Hf", "Hf", "Hf", "Hf", "Hf", "Hf", "Sn", "Sn"], "cartesian_positions_angstrom": [[-5.07, 6.682, -14.705], [0.953, 1.142, -14.633], [1.213, 4.374, -14.289], [-4.405, 10.26, -14.175], [-0.304, 7.406, -13.778], [-6.2, 13.284, -13.518], [-1.323, 3.017, -13.573], [-7.187, 8.991, -13.325], [-2.7, 6.052, -12.689], [3.406, 3.603, -12.443], [-8.51, 11.804, -12.344], [-2.061, 9.327, -12.061], [-4.769, 8.104, -12.036], [0.884, 2.188, -11.548], [-5.465, 11.148, -11.514], [0.56, 5.199, -11.487], [-1.767, 3.854, -11.246], [-7.775, 9.685, -10.788], [-1.205, 7.063, -10.831], [-7.69, 13.366, -10.462], [-3.585, 4.924, -10.559], [-3.9, 9.741, -10.055], [-3.367, 7.213, -9.581], [-0.158, 0.253, -9.434], [-5.697, 13.418, -9.111], [-9.661, 13.511, -8.938], [1.599, 5.828, -8.939], [-6.059, 9.688, -8.954], [-0.98, 5.586, -8.84], [-5.687, 5.873, -8.914], [-9.638, 11.478, -7.592], [-5.821, 7.797, -7.518], [-5.816, 11.594, -7.554], [1.975, 3.834, -7.442], [-1.91, 7.724, -7.488], [-1.89, 3.823, -7.518], [-7.757, 7.699, -6.141], [-7.7, 11.575, -6.152], [0.066, 7.729, -6.138], [-3.858, 7.729, -6.125], [0.044, -0.012, -6.102], [-0.019, 3.827, -6.124], [-7.708, 9.634, -4.769], [-7.708, 13.488, -4.769], [-3.854, 5.781, -4.769], [-3.854, 9.634, -4.769], [0.0, 1.927, -4.769], [0.0, 5.781, -4.769], [-5.781, 5.781, -3.406], [-5.781, 9.634, -3.406], [1.927, 5.781, -3.406], [-1.927, 5.781, -3.406], [-9.634, 9.634, -3.406], [1.927, 1.927, -3.406], [-5.781, 7.708, -2.044], [-5.781, 11.561, -2.044], [-1.927, 3.854, -2.044], [-1.927, 7.708, -2.044], [-9.634, 11.561, -2.044], [1.927, 3.854, -2.044], [0.0, 7.708, -0.681], [-3.854, 7.708, -0.681], [0.0, 0.0, -0.681], [0.0, 3.854, -0.681], [-3.854, 11.561, -0.681], [-7.708, 11.561, -0.681], [-3.854, 5.781, 0.681], [-3.854, 9.634, 0.681], [0.0, 1.927, 0.681], [0.0, 5.781, 0.681], [-7.708, 9.634, 0.681], [-7.708, 13.488, 0.681], [1.927, 5.781, 2.044], [-1.927, 5.781, 2.044], [-9.634, 9.634, 2.044], [1.927, 1.927, 2.044], [-5.781, 5.781, 2.044], [-5.781, 9.634, 2.044], [-1.927, 3.854, 3.406], [-1.927, 7.708, 3.406], [-9.634, 11.561, 3.406], [1.927, 3.854, 3.406], [-5.781, 7.708, 3.406], [-5.781, 11.561, 3.406], [0.0, 0.0, 4.769], [0.0, 3.854, 4.769], [-3.854, 11.561, 4.769], [-7.708, 11.561, 4.769], [0.0, 7.708, 4.769], [-3.854, 7.708, 4.769], [0.016, 1.924, 6.145], [0.051, 5.79, 6.134], [-7.743, 9.621, 6.124], [-7.68, 13.497, 6.097], [-3.857, 5.782, 6.147], [-3.874, 9.635, 6.13], [-5.814, 9.559, 7.46], [-1.96, 9.584, 7.499], [-1.886, 5.748, 7.467], [-9.574, 13.458, 7.455], [-9.66, 9.664, 7.514], [-1.889, 1.95, 7.562], [-5.967, 11.504, 8.766], [2.035, 3.795, 8.804], [-1.879, 7.659, 8.806], [-1.77, 3.92, 8.927], [-9.535, 11.604, 8.917], [-5.897, 7.671, 8.962], [-8.026, 8.151, 10.044], [0.069, 0.134, 10.171], [0.203, 3.946, 10.245], [-3.699, 6.98, 10.271], [-7.659, 11.753, 10.418], [-3.312, 4.357, 10.638], [-1.978, 9.15, 10.852], [-5.768, 8.639, 11.434], [-7.278, 13.768, 11.588], [-0.498, 2.012, 11.563], [1.153, 5.47, 11.809], [-3.851, 10.443, 12.05], [-7.231, 10.59, 12.553], [-1.842, 4.916, 12.64], [-5.158, 12.586, 12.705], [-0.464, 7.222, 13.002], [-3.384, 7.584, 13.115], [-9.14, 13.345, 13.353], [0.259, 3.826, 13.77], [-0.264, 0.586, 13.69], [-5.863, 6.36, 13.889], [-5.306, 9.695, 14.182], [-8.31, 11.022, 14.959], [-2.715, 5.315, 14.98], [-2.229, 2.363, 15.072], [-7.77, 8.202, 15.297], [-7.064, 13.768, 15.577], [-1.391, 7.919, 15.748], [0.911, 1.701, 16.16], [-4.626, 7.469, 16.267], [-6.256, 10.528, 17.038], [-0.574, 4.61, 16.871], [-3.359, 9.926, 17.15], [2.311, 4.115, 17.036], [-3.09, 3.377, 17.858], [-8.79, 9.264, 17.89], [-2.429, 6.657, 18.172], [-8.254, 12.523, 17.996], [-5.481, 8.245, 18.995], [0.255, 2.453, 18.948], [-5.032, 5.318, 19.103], [-10.798, 11.121, 18.921], [1.552, 5.112, 19.734], [-4.172, 10.938, 19.827], [-1.787, 4.475, 20.218], [-7.448, 10.443, 20.184], [-3.461, 7.536, 21.031], [-9.146, 13.303, 20.874], [-0.597, 6.992, 21.036], [-6.232, 12.968, 21.043], [-0.106, 0.462, 21.761], [-5.946, 6.276, 21.962], [0.459, 3.662, 21.988], [-5.335, 9.623, 22.152], [-2.783, 5.217, 22.947], [-8.359, 11.2, 22.918], [-2.16, 2.338, 22.879], [-7.913, 8.272, 23.095]]}}, {"contact_face": "(110)", "contact_strains_percent": [2.4, -3.4], "area_angstrom2": 89.1, "formula": "Ga48Hf31P54Sn26", "electron_barrier_eV": 1.16, "hole_barrier_eV": 1.07, "interface_energy_J_per_m2": 0.45, "rough_electron_barriers_at_the_semiconductors_upper_and_lower_faces_from_the_field_in_its_middle_eV": [1.61, 0.71], "depth_of_the_deepest_atom_whose_bonding_differs_from_the_bulks_angstrom": 4.0, "k_mesh": [4, 2, 1], "largest_force_eV_per_angstrom": 0.075, "relaxation_settled": true, "thickest_mixed_layer_angstrom": 2.3, "contact_atoms": 57, "contact_atoms_over_3.6_angstrom_from_the_semiconductors": 30, "structure_from_the_learned_potential": {"lattice_angstrom": [[7.707, 0.0, 0.0], [0.0, 11.561, 0.0], [3.692, 4.102, 37.363]], "species": ["Sn", "Sn", "Sn", "Hf", "Sn", "Hf", "Hf", "Hf", "Sn", "Hf", "Hf", "Hf", "Sn", "P", "Hf", "P", "P", "P", "P", "P", "Hf", "Ga", "Ga", "Ga", "Ga", "Ga", "Ga", "P", "P", "P", "P", "P", "P", "Ga", "Ga", "Ga", "Ga", "Ga", "Ga", "P", "P", "P", "P", "P", "P", "Ga", "Ga", "Ga", "Ga", "Ga", "Ga", "P", "P", "P", "P", "P", "P", "Ga", "Ga", "Ga", "Ga", "Ga", "Ga", "P", "P", "P", "P", "P", "P", "Ga", "Ga", "Ga", "Ga", "Ga", "Ga", "P", "P", "P", "P", "P", "P", "Ga", "Ga", "Ga", "Ga", "Ga", "Ga", "P", "P", "P", "P", "P", "P", "Ga", "Ga", "Ga", "Ga", "Ga", "Ga", "P", "P", "P", "P", "P", "P", "Ga", "Ga", "Ga", "Ga", "Ga", "Ga", "P", "P", "P", "P", "P", "Hf", "Hf", "Hf", "Hf", "Hf", "Sn", "Hf", "Sn", "Sn", "Sn", "P", "Sn", "Sn", "Hf", "Hf", "Sn", "Sn", "Hf", "Hf", "Hf", "Hf", "Sn", "Sn", "Hf", "Hf", "Sn", "Sn", "Sn", "Sn", "Hf", "Hf", "Sn", "Sn", "Hf", "Hf", "Hf", "Hf", "Sn", "Sn", "Hf", "Hf", "Sn", "Sn"], "cartesian_positions_angstrom": [[3.997, 1.287, -14.199], [3.885, 7.34, -14.143], [7.132, 6.322, -13.805], [4.707, 4.588, -13.608], [7.062, 0.572, -13.55], [4.792, 10.12, -13.321], [7.765, 9.111, -12.658], [7.552, 3.538, -12.333], [2.735, 3.069, -12.18], [1.853, 6.135, -12.02], [1.987, 0.203, -11.988], [5.394, 6.816, -11.626], [2.807, 8.804, -11.449], [5.741, 9.185, -10.992], [6.118, 0.183, -10.888], [3.847, 5.102, -10.544], [7.492, 5.432, -10.495], [0.6, 10.334, -10.361], [0.155, 1.968, -10.291], [3.788, 1.344, -10.244], [0.21, 7.898, -9.73], [1.974, 5.611, -9.032], [5.594, 5.759, -8.92], [5.766, 2.018, -8.845], [1.98, 1.816, -8.778], [2.487, 9.69, -8.757], [5.007, 9.713, -8.718], [5.872, 7.744, -7.586], [1.88, 7.631, -7.573], [5.778, 0.039, -7.492], [1.928, 3.822, -7.522], [5.74, 3.903, -7.502], [1.927, 11.514, -7.39], [3.86, 0.03, -6.091], [3.822, 3.854, -6.116], [3.878, 7.7, -6.151], [-0.017, -0.02, -6.109], [0.004, 3.852, -6.142], [0.015, 7.712, -6.075], [3.854, 1.927, -4.769], [3.854, 5.781, -4.769], [3.854, 9.634, -4.769], [0.0, 1.927, -4.769], [0.0, 5.781, -4.769], [0.0, 9.634, -4.769], [5.781, 9.634, -3.406], [5.781, 1.927, -3.406], [5.781, 5.781, -3.406], [1.927, 9.634, -3.406], [1.927, 1.927, -3.406], [1.927, 5.781, -3.406], [5.781, 0.0, -2.044], [5.781, 3.854, -2.044], [5.781, 7.708, -2.044], [1.927, 0.0, -2.044], [1.927, 3.854, -2.044], [1.927, 7.708, -2.044], [0.0, 7.708, -0.681], [0.0, 0.0, -0.681], [0.0, 3.854, -0.681], [3.854, 7.708, -0.681], [3.854, 0.0, -0.681], [3.854, 3.854, -0.681], [0.0, 9.634, 0.681], [0.0, 1.927, 0.681], [0.0, 5.781, 0.681], [3.854, 9.634, 0.681], [3.854, 1.927, 0.681], [3.854, 5.781, 0.681], [1.927, 5.781, 2.044], [1.927, 9.634, 2.044], [1.927, 1.927, 2.044], [5.781, 5.781, 2.044], [5.781, 9.634, 2.044], [5.781, 1.927, 2.044], [1.927, 7.708, 3.406], [1.927, 0.0, 3.406], [1.927, 3.854, 3.406], [5.781, 7.708, 3.406], [5.781, 0.0, 3.406], [5.781, 3.854, 3.406], [3.854, 3.854, 4.769], [3.854, 7.708, 4.769], [3.854, 0.0, 4.769], [7.708, 3.854, 4.769], [7.708, 7.708, 4.769], [7.708, 0.0, 4.769], [3.865, 5.761, 6.108], [3.838, 9.654, 6.162], [3.807, 1.92, 6.118], [7.737, 5.778, 6.109], [7.712, 9.645, 6.158], [7.706, 1.923, 6.117], [5.806, 5.793, 7.436], [5.751, 1.914, 7.428], [1.951, 5.739, 7.482], [5.781, 9.671, 7.524], [1.901, 1.899, 7.528], [1.914, 9.712, 7.58], [2.021, 7.677, 8.791], [5.79, 3.856, 8.749], [5.808, 7.681, 8.826], [5.786, 0.06, 8.867], [1.876, 3.818, 8.904], [1.833, 0.079, 9.04], [0.086, 7.452, 10.069], [3.91, 3.867, 10.127], [7.598, 3.321, 10.164], [3.902, 7.68, 10.247], [3.877, 0.171, 10.262], [7.553, 0.445, 10.465], [0.532, 9.421, 11.418], [4.176, 9.689, 11.523], [3.757, 5.693, 11.618], [4.257, 2.143, 11.707], [7.297, 4.664, 12.224], [0.09, 7.159, 12.771], [6.83, 2.136, 12.724], [6.364, 10.24, 12.778], [2.011, 4.292, 12.996], [2.249, 9.868, 13.174], [2.157, 1.358, 13.315], [5.198, 5.123, 13.763], [2.623, 7.038, 14.078], [4.781, 0.351, 14.403], [5.612, 8.037, 14.495], [5.823, 2.864, 14.985], [0.131, 11.491, 15.011], [0.04, 5.744, 15.336], [0.656, 2.809, 15.767], [0.689, 8.657, 15.787], [3.054, 4.591, 15.877], [3.025, 10.261, 16.231], [3.664, 1.728, 16.636], [3.806, 7.379, 16.761], [5.832, 10.165, 16.863], [5.759, 4.371, 17.063], [6.305, 1.565, 17.959], [6.484, 7.441, 17.934], [0.968, 0.022, 17.853], [1.15, 5.738, 18.011], [1.757, 8.586, 18.598], [1.703, 2.784, 18.62], [3.789, 11.489, 19.066], [3.969, 5.712, 19.204], [4.559, 8.642, 19.824], [4.542, 2.891, 19.86], [6.861, 10.35, 19.77], [6.944, 4.568, 19.929], [7.538, 1.574, 20.778], [7.536, 7.385, 20.823], [1.829, 10.341, 20.934], [1.975, 4.538, 21.021], [2.532, 1.743, 21.885], [2.567, 7.535, 21.938], [4.947, 0.12, 21.784], [4.92, 5.893, 22.002], [5.566, 8.764, 22.625], [5.626, 2.938, 22.663]]}, "structure_relaxed_in_r2scan": {"lattice_angstrom": [[7.707, 0.0, 0.0], [0.0, 11.561, 0.0], [3.642, 4.162, 37.44]], "species": ["Sn", "Sn", "Sn", "Hf", "Sn", "Hf", "Hf", "Hf", "Sn", "Hf", "Hf", "Hf", "Sn", "P", "Hf", "P", "P", "P", "P", "P", "Hf", "Ga", "Ga", "Ga", "Ga", "Ga", "Ga", "P", "P", "P", "P", "P", "P", "Ga", "Ga", "Ga", "Ga", "Ga", "Ga", "P", "P", "P", "P", "P", "P", "Ga", "Ga", "Ga", "Ga", "Ga", "Ga", "P", "P", "P", "P", "P", "P", "Ga", "Ga", "Ga", "Ga", "Ga", "Ga", "P", "P", "P", "P", "P", "P", "Ga", "Ga", "Ga", "Ga", "Ga", "Ga", "P", "P", "P", "P", "P", "P", "Ga", "Ga", "Ga", "Ga", "Ga", "Ga", "P", "P", "P", "P", "P", "P", "Ga", "Ga", "Ga", "Ga", "Ga", "Ga", "P", "P", "P", "P", "P", "P", "Ga", "Ga", "Ga", "Ga", "Ga", "Ga", "P", "P", "P", "P", "P", "Hf", "Hf", "Hf", "Hf", "Hf", "Sn", "Hf", "Sn", "Sn", "Sn", "P", "Sn", "Sn", "Hf", "Hf", "Sn", "Sn", "Hf", "Hf", "Hf", "Hf", "Sn", "Sn", "Hf", "Hf", "Sn", "Sn", "Sn", "Sn", "Hf", "Hf", "Sn", "Sn", "Hf", "Hf", "Hf", "Hf", "Sn", "Sn", "Hf", "Hf", "Sn", "Sn"], "cartesian_positions_angstrom": [[4.063, 1.305, -14.235], [3.967, 7.31, -14.162], [7.197, 6.214, -13.863], [4.742, 4.525, -13.622], [7.114, 0.552, -13.501], [4.869, 10.101, -13.338], [7.799, 9.048, -12.717], [7.58, 3.495, -12.301], [2.779, 3.021, -12.09], [1.856, 6.114, -12.062], [2.257, 0.069, -12.188], [5.512, 6.689, -11.639], [2.91, 8.706, -11.538], [5.8, 9.071, -11.036], [6.196, 0.055, -10.807], [3.859, 5.078, -10.562], [7.565, 5.372, -10.44], [0.826, 10.371, -10.504], [-0.024, 2.03, -10.146], [3.787, 1.367, -10.22], [0.264, 7.946, -9.837], [1.969, 5.64, -9.061], [5.649, 5.804, -8.92], [5.692, 2.072, -8.813], [1.924, 1.795, -8.787], [2.541, 9.665, -8.808], [5.049, 9.679, -8.762], [5.83, 7.757, -7.547], [1.856, 7.636, -7.595], [5.796, 0.047, -7.526], [1.92, 3.824, -7.546], [5.716, 3.95, -7.474], [1.935, 11.484, -7.404], [3.872, 0.024, -6.113], [3.795, 3.864, -6.119], [3.844, 7.692, -6.158], [-0.012, -0.022, -6.124], [-0.0, 3.858, -6.156], [0.009, 7.712, -6.102], [3.854, 1.927, -4.769], [3.854, 5.781, -4.769], [3.854, 9.634, -4.769], [0.0, 1.927, -4.769], [0.0, 5.781, -4.769], [0.0, 9.634, -4.769], [5.781, 9.634, -3.406], [5.781, 1.927, -3.406], [5.781, 5.781, -3.406], [1.927, 9.634, -3.406], [1.927, 1.927, -3.406], [1.927, 5.781, -3.406], [5.781, 0.0, -2.044], [5.781, 3.854, -2.044], [5.781, 7.708, -2.044], [1.927, 0.0, -2.044], [1.927, 3.854, -2.044], [1.927, 7.708, -2.044], [0.0, 7.708, -0.681], [0.0, 0.0, -0.681], [0.0, 3.854, -0.681], [3.854, 7.708, -0.681], [3.854, 0.0, -0.681], [3.854, 3.854, -0.681], [0.0, 9.634, 0.681], [0.0, 1.927, 0.681], [0.0, 5.781, 0.681], [3.854, 9.634, 0.681], [3.854, 1.927, 0.681], [3.854, 5.781, 0.681], [1.927, 5.781, 2.044], [1.927, 9.634, 2.044], [1.927, 1.927, 2.044], [5.781, 5.781, 2.044], [5.781, 9.634, 2.044], [5.781, 1.927, 2.044], [1.927, 7.708, 3.406], [1.927, 0.0, 3.406], [1.927, 3.854, 3.406], [5.781, 7.708, 3.406], [5.781, 0.0, 3.406], [5.781, 3.854, 3.406], [3.854, 3.854, 4.769], [3.854, 7.708, 4.769], [3.854, 0.0, 4.769], [7.708, 3.854, 4.769], [7.708, 7.708, 4.769], [7.708, 0.0, 4.769], [3.85, 5.764, 6.111], [3.83, 9.655, 6.158], [3.805, 1.92, 6.11], [7.727, 5.782, 6.111], [7.709, 9.641, 6.155], [7.708, 1.924, 6.119], [5.79, 5.789, 7.439], [5.744, 1.91, 7.424], [1.937, 5.742, 7.494], [5.772, 9.662, 7.518], [1.907, 1.894, 7.532], [1.905, 9.697, 7.583], [1.987, 7.678, 8.816], [5.774, 3.85, 8.75], [5.759, 7.68, 8.823], [5.778, 0.051, 8.851], [1.856, 3.818, 8.898], [1.823, 0.068, 9.034], [0.018, 7.388, 10.064], [3.877, 3.856, 10.123], [7.585, 3.285, 10.156], [3.871, 7.675, 10.276], [3.875, 0.132, 10.263], [7.54, 0.482, 10.451], [0.578, 9.363, 11.372], [4.184, 9.677, 11.569], [3.74, 5.672, 11.622], [4.236, 2.113, 11.654], [7.289, 4.621, 12.196], [0.088, 7.122, 12.775], [6.723, 2.103, 12.7], [6.442, 10.268, 12.705], [1.969, 4.334, 13.056], [2.194, 9.9, 13.154], [2.208, 1.398, 13.398], [5.228, 5.193, 13.76], [2.642, 7.099, 14.085], [4.834, 0.301, 14.398], [5.689, 8.067, 14.541], [5.813, 2.905, 14.993], [0.174, 11.466, 14.99], [0.155, 5.709, 15.33], [0.693, 2.78, 15.76], [0.718, 8.646, 15.834], [3.06, 4.578, 15.911], [3.079, 10.187, 16.227], [3.724, 1.704, 16.64], [3.827, 7.331, 16.787], [5.854, 10.243, 16.869], [5.786, 4.426, 17.065], [6.397, 1.626, 17.97], [6.486, 7.478, 17.97], [1.016, 0.014, 17.83], [1.134, 5.792, 18.034], [1.815, 8.598, 18.632], [1.791, 2.827, 18.606], [3.822, 11.513, 19.087], [3.957, 5.7, 19.199], [4.565, 8.649, 19.882], [4.598, 2.86, 19.868], [6.884, 10.357, 19.751], [6.974, 4.577, 19.934], [7.569, 1.624, 20.793], [7.542, 7.425, 20.855], [1.836, 10.358, 20.953], [2.002, 4.539, 21.084], [2.56, 1.716, 21.895], [2.573, 7.521, 22.027], [4.989, 0.026, 21.838], [4.901, 5.798, 21.996], [5.554, 8.649, 22.717], [5.64, 2.87, 22.684]]}}, {"contact_face": "(100)", "contact_strains_percent": [-3.4, -3.4], "area_angstrom2": 59.4, "formula": "Ga32Hf26P34Sn20", "electron_barrier_eV": 0.82, "hole_barrier_eV": 1.42, "interface_energy_J_per_m2": 0.47, "rough_electron_barriers_at_the_semiconductors_upper_and_lower_faces_from_the_field_in_its_middle_eV": [1.11, 0.52], "k_mesh": [4, 4, 1], "largest_force_eV_per_angstrom": 0.092, "relaxation_settled": true, "thickest_mixed_layer_angstrom": 2.0, "contact_atoms": 46, "contact_atoms_over_3.6_angstrom_from_the_semiconductors": 24, "structure_from_the_learned_potential": {"lattice_angstrom": [[7.707, 0.0, 0.0], [0.0, 7.707, 0.0], [3.578, 3.014, 37.748]], "species": ["Hf", "Hf", "Sn", "Sn", "Sn", "Sn", "Hf", "Hf", "Sn", "Sn", "P", "P", "Hf", "Hf", "Ga", "Ga", "Ga", "Ga", "Hf", "Hf", "P", "P", "P", "P", "Ga", "Ga", "Ga", "Ga", "P", "P", "P", "P", "Ga", "Ga", "Ga", "Ga", "P", "P", "P", "P", "Ga", "Ga", "Ga", "Ga", "P", "P", "P", "P", "Ga", "Ga", "Ga", "Ga", "P", "P", "P", "P", "Ga", "Ga", "Ga", "Ga", "P", "P", "P", "P", "Ga", "Ga", "Ga", "Ga", "P", "P", "P", "P", "Ga", "Ga", "Ga", "Ga", "Hf", "Hf", "P", "P", "Hf", "Hf", "P", "P", "Sn", "Sn", "Hf", "Hf", "Hf", "Hf", "Sn", "Sn", "Sn", "Sn", "Hf", "Hf", "Hf", "Hf", "Sn", "Sn", "Sn", "Sn", "Hf", "Hf", "Hf", "Hf", "Sn", "Sn", "Sn", "Sn", "Hf", "Hf"], "cartesian_positions_angstrom": [[7.16, 6.984, -13.723], [3.306, 3.132, -13.722], [2.235, 0.421, -13.63], [6.091, 4.273, -13.628], [1.253, 4.88, -12.692], [5.107, 1.026, -12.695], [4.108, 5.977, -12.49], [0.255, 2.123, -12.484], [0.187, 7.46, -10.854], [4.04, 3.608, -10.855], [2.45, 6.117, -10.594], [6.299, 2.26, -10.592], [2.877, 0.938, -10.479], [6.73, 4.789, -10.476], [5.32, 7.23, -10.14], [1.468, 3.378, -10.136], [0.853, 5.631, -8.529], [4.706, 1.776, -8.529], [0.03, 1.776, -8.578], [3.884, 5.63, -8.577], [2.025, 0.008, -7.766], [5.88, 3.862, -7.767], [5.759, 7.55, -7.522], [1.906, 3.696, -7.522], [3.867, 3.816, -6.131], [3.834, 0.029, -6.117], [-0.02, 3.883, -6.117], [0.012, -0.038, -6.131], [3.854, 5.781, -4.769], [3.854, 1.927, -4.769], [0.0, 5.781, -4.769], [0.0, 1.927, -4.769], [5.781, 1.927, -3.406], [5.781, 5.781, -3.406], [1.927, 1.927, -3.406], [1.927, 5.781, -3.406], [5.781, 3.854, -2.044], [5.781, 0.0, -2.044], [1.927, 3.854, -2.044], [1.927, 0.0, -2.044], [0.0, 0.0, -0.681], [0.0, 3.854, -0.681], [3.854, 0.0, -0.681], [3.854, 3.854, -0.681], [0.0, 1.927, 0.681], [0.0, 5.781, 0.681], [3.854, 1.927, 0.681], [3.854, 5.781, 0.681], [1.927, 5.781, 2.044], [1.927, 1.927, 2.044], [5.781, 5.781, 2.044], [5.781, 1.927, 2.044], [1.927, 0.0, 3.406], [1.927, 3.854, 3.406], [5.781, 0.0, 3.406], [5.781, 3.854, 3.406], [3.854, 3.854, 4.769], [3.854, 0.0, 4.769], [7.708, 3.854, 4.769], [7.708, 0.0, 4.769], [3.896, 5.777, 6.128], [3.813, 1.928, 6.149], [7.666, 5.782, 6.149], [7.75, 1.924, 6.128], [1.946, 5.767, 7.388], [5.8, 1.913, 7.389], [1.91, 1.921, 7.582], [5.764, 5.775, 7.583], [1.87, 3.95, 8.857], [5.724, 0.096, 8.857], [5.762, 3.732, 8.88], [1.908, 7.586, 8.88], [3.817, 3.612, 10.268], [7.671, 7.466, 10.268], [7.587, 4.077, 10.395], [3.734, 0.223, 10.395], [5.874, 1.81, 11.123], [2.021, 5.664, 11.123], [0.657, 1.958, 11.303], [4.511, 5.811, 11.303], [2.983, 2.119, 12.489], [6.837, 5.973, 12.489], [1.844, 7.374, 13.028], [5.698, 3.52, 13.028], [1.253, 4.182, 13.654], [5.107, 0.328, 13.654], [3.873, 5.327, 13.803], [0.019, 1.474, 13.803], [6.613, 4.056, 15.387], [2.759, 0.202, 15.387], [7.624, 6.766, 15.459], [3.77, 2.912, 15.459], [4.608, 6.019, 16.581], [0.754, 2.165, 16.58], [1.866, 4.97, 16.663], [5.72, 1.116, 16.664], [6.936, 6.197, 18.3], [3.082, 2.343, 18.3], [2.027, 7.326, 18.342], [5.881, 3.473, 18.341], [1.259, 4.254, 19.482], [5.113, 0.401, 19.484], [0.123, 1.453, 19.53], [3.977, 5.306, 19.531], [6.614, 4.108, 21.162], [2.76, 0.253, 21.163], [7.682, 6.822, 21.238], [3.828, 2.968, 21.238], [4.582, 6.038, 22.326], [0.729, 2.184, 22.324], [1.877, 4.981, 22.421], [5.73, 1.126, 22.424]]}, "structure_relaxed_in_r2scan": {"lattice_angstrom": [[7.707, 0.0, 0.0], [0.0, 7.707, 0.0], [3.549, 3.054, 37.788]], "species": ["Hf", "Hf", "Sn", "Sn", "Sn", "Sn", "Hf", "Hf", "Sn", "Sn", "P", "P", "Hf", "Hf", "Ga", "Ga", "Ga", "Ga", "Hf", "Hf", "P", "P", "P", "P", "Ga", "Ga", "Ga", "Ga", "P", "P", "P", "P", "Ga", "Ga", "Ga", "Ga", "P", "P", "P", "P", "Ga", "Ga", "Ga", "Ga", "P", "P", "P", "P", "Ga", "Ga", "Ga", "Ga", "P", "P", "P", "P", "Ga", "Ga", "Ga", "Ga", "P", "P", "P", "P", "Ga", "Ga", "Ga", "Ga", "P", "P", "P", "P", "Ga", "Ga", "Ga", "Ga", "Hf", "Hf", "P", "P", "Hf", "Hf", "P", "P", "Sn", "Sn", "Hf", "Hf", "Hf", "Hf", "Sn", "Sn", "Sn", "Sn", "Hf", "Hf", "Hf", "Hf", "Sn", "Sn", "Sn", "Sn", "Hf", "Hf", "Hf", "Hf", "Sn", "Sn", "Sn", "Sn", "Hf", "Hf"], "cartesian_positions_angstrom": [[7.152, 6.985, -13.716], [3.298, 3.132, -13.716], [2.194, 0.428, -13.65], [6.049, 4.281, -13.649], [1.225, 4.871, -12.708], [5.08, 1.018, -12.709], [4.062, 5.975, -12.496], [0.209, 2.122, -12.493], [0.169, 7.463, -10.854], [4.023, 3.61, -10.855], [2.423, 6.091, -10.578], [6.277, 2.238, -10.578], [2.872, 0.896, -10.447], [6.726, 4.75, -10.445], [5.327, 7.224, -10.149], [1.474, 3.37, -10.146], [0.854, 5.597, -8.54], [4.707, 1.742, -8.541], [0.042, 1.747, -8.623], [3.897, 5.601, -8.624], [2.042, -0.008, -7.786], [5.897, 3.845, -7.787], [5.753, 7.52, -7.51], [1.9, 3.666, -7.509], [3.882, 3.823, -6.151], [3.826, 0.021, -6.132], [-0.028, 3.875, -6.132], [0.027, -0.031, -6.15], [3.854, 5.781, -4.769], [3.854, 1.927, -4.769], [0.0, 5.781, -4.769], [0.0, 1.927, -4.769], [5.781, 1.927, -3.406], [5.781, 5.781, -3.406], [1.927, 1.927, -3.406], [1.927, 5.781, -3.406], [5.781, 3.854, -2.044], [5.781, 0.0, -2.044], [1.927, 3.854, -2.044], [1.927, 0.0, -2.044], [0.0, 0.0, -0.681], [0.0, 3.854, -0.681], [3.854, 0.0, -0.681], [3.854, 3.854, -0.681], [0.0, 1.927, 0.681], [0.0, 5.781, 0.681], [3.854, 1.927, 0.681], [3.854, 5.781, 0.681], [1.927, 5.781, 2.044], [1.927, 1.927, 2.044], [5.781, 5.781, 2.044], [5.781, 1.927, 2.044], [1.927, 0.0, 3.406], [1.927, 3.854, 3.406], [5.781, 0.0, 3.406], [5.781, 3.854, 3.406], [3.854, 3.854, 4.769], [3.854, 0.0, 4.769], [7.708, 3.854, 4.769], [7.708, 0.0, 4.769], [3.895, 5.783, 6.111], [3.827, 1.936, 6.133], [7.681, 5.79, 6.133], [7.749, 1.929, 6.112], [1.955, 5.77, 7.406], [5.809, 1.916, 7.406], [1.915, 1.956, 7.569], [5.769, 5.81, 7.569], [1.881, 3.958, 8.87], [5.735, 0.104, 8.87], [5.779, 3.788, 8.821], [1.925, 7.642, 8.821], [3.876, 3.598, 10.229], [7.73, 7.452, 10.229], [7.514, 4.079, 10.418], [3.661, 0.226, 10.418], [5.896, 1.651, 11.216], [2.043, 5.505, 11.216], [0.683, 1.969, 11.346], [4.537, 5.823, 11.346], [3.03, 2.14, 12.504], [6.884, 5.993, 12.504], [1.796, 7.289, 13.033], [5.65, 3.436, 13.033], [1.246, 4.142, 13.74], [5.1, 0.288, 13.74], [3.882, 5.268, 13.847], [0.028, 1.415, 13.847], [6.59, 4.034, 15.384], [2.736, 0.18, 15.384], [7.631, 6.729, 15.517], [3.777, 2.875, 15.517], [4.601, 6.001, 16.611], [0.747, 2.147, 16.611], [1.871, 4.931, 16.719], [5.725, 1.077, 16.719], [6.935, 6.175, 18.355], [3.081, 2.321, 18.355], [2.006, 7.32, 18.331], [5.86, 3.467, 18.331], [1.261, 4.248, 19.542], [5.115, 0.394, 19.543], [0.121, 1.455, 19.544], [3.975, 5.309, 19.545], [6.589, 4.122, 21.185], [2.735, 0.268, 21.186], [7.665, 6.834, 21.28], [3.812, 2.98, 21.28], [4.547, 6.056, 22.371], [0.693, 2.202, 22.37], [1.864, 4.993, 22.451], [5.718, 1.139, 22.452]]}}], "notes_on_the_results": {"notes": ["in cells 1, 2 and 3 the two interfaces together are rich in the semiconductor's anions, as the search could choose among a face's endings and add atoms; a real contact with fewer to draw on could have another barrier", "in all of its cells the two crystals have mixed, so the interface isn't abrupt: the barrier there is that of the mixed layer found, and not of the contact's own crystal and face, and the interface energy includes the heat of that reaction, as far as this thin cell and short search let it go", "the search could add or remove atoms at the chemical potentials given, as if from a reservoir, and the interface energy includes what that gained; had the two crystals been their only source, with pure elements left over, the same cells would give 0.91 J/m², or less if those elements reacted in turn"]}, "run_times": ["structure search with the learned potential PET-MAD, 5 runs (108 to 166 atoms): 630 to 1,117 s each on 16 vCPUs (AMD EPYC).", "r²SCAN relaxation in our DFT code, 4 runs (112 to 166 atoms): 109 to 744 s each on 16 vCPUs (AMD EPYC, Intel Xeon).", "r²SCAN single point in our DFT code (165 atoms): 418 s on 60 vCPUs (AMD EPYC).", "r²SCAN single point in our DFT code (166 atoms): 268 s on 60 vCPUs (AMD EPYC).", "r²SCAN single point in our DFT code, 2 runs (112 to 159 atoms): 155 to 164 s each on 16 vCPUs (AMD EPYC)."]}